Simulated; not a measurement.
{"formula": "Co(H2PO2)Cl·H2O", "space_group": "Pbca", "property": "effective masses", "method": {"name": "r²SCAN+U+rVV10 without spin–orbit coupling or phonons, as the bare bands' conductivity masses, averaged over each edge's carriers at 300 K", "program": "The DFT code and BoltzTraP2 26.3.1"}, "notes": ["The layers lie in the ac plane.", "A carrier's mass is the harmonic mean over directions.", "The distance to the next band is the least at one k-point, among the states within 0.1 eV of the edge.", "The moments are held in their order, which a real crystal may have lost at 300 K. Another order, even of nearly the same energy, can halve or double a heavy mass.", "Values are capped at 50 mₑ. A heavier mass is only rough, and the interpolation's noise can make it far too light.", "These masses can depend strongly on the U, and with the same U two codes differed by a quarter in one of our tests. Real carriers in such a crystal may hop as small polarons, which are left out.", "The remaining notes are on the crystal's structure and ground state.", "In our tests on oxides, the gap in r²SCAN with a U missed measured ones by 0.5 eV on average, and was about as often too wide as too narrow.", "r²SCAN+U+rVV10 can choose the wrong magnetic order, or give one to a crystal that really has none."], "caution": "Some of these results are doubtful; see the notes after them.", "values": {"electron_mass_mₑ": "over 50", "electron_masses_by_direction_mₑ": {"along a": 29, "along c": "over 50", "along b": "over 50"}, "electron_mass_within_layers_mₑ": 49, "electron_density_of_states_mass_mₑ": 27, "effective_density_of_conduction_states_at_300_K_per_cm3": 3.5e+21, "conduction_bottom_at": "Γ", "distance_to_the_next_conduction_band_of_its_spin_eV": 0.0, "hole_mass_mₑ": 9.0, "hole_masses_by_direction_mₑ": {"along a": 5.0, "along c": 12, "along b": 22}, "hole_mass_within_layers_mₑ": 6.9, "hole_density_of_states_mass_mₑ": 7.9, "effective_density_of_valence_states_at_300_K_per_cm3": 5.6e+20, "valence_top_at": "Γ", "distance_to_the_next_valence_band_of_its_spin_eV": 0.0}, "structure": {"cell": {"a": 7.392, "b": 12.852, "c": 9.408}, "sites": [["Co", "8c", 0.1164, 0, 0.145], ["H", "8c", 0.0707, 0.5885, 0.0775], ["H", "8c", 0.1364, 0.7154, 0.284], ["H", "8c", 0.1989, 0.5902, 0.9407], ["H", "8c", 0.202, 0.2265, 0.4854], ["P", "8c", 0.2262, 0.656, 0.387], ["O", "8c", 0.0835, 0.5891, 0.4619], ["O", "8c", 0.118, 0.0958, 0.3205], ["O", "8c", 0.1965, 0.594, 0.0438], ["Cl", "8c", 0.1235, 0.1042, 0.7355]], "relaxed_in": "r²SCAN+U+rVV10 (U = 2.3 eV on Co)", "starting_structure": "a measured one from the Crystallography Open Database"}, "ground_state": {"method": "r²SCAN+U+rVV10", "program": "dft", "energy_above_hull_meV_per_atom": 15, "magnetic_order": "antiferromagnetic"}, "notes_on_the_results": {"notes": ["Electrons, whose edge lies at Γ: 28.6 mₑ along a, 180 along c and 1100 along b, with a harmonic mean of 72. Within the layers the mass runs from 28.6 mₑ along a to 180 along c, with a harmonic mean of 49.1, or 36.4 with the heavier counted as 50. Their density-of-states mass, with all bands and valleys, is 26.8 mₑ. At the edge's own wavevector, the next band of its spin lies 0.01 eV higher. Among the states within 0.1 eV of the edge, that vertical distance falls to zero.", "The remaining notes are on the crystal's structure and ground state.", "The lowest calculated mixture of competing phases rests on the fitted energy of Co, with which that metal's compounds are usually off by 0.1 eV for each of its atoms, and seldom by over 0.3. Alloys and other metal-rich compounds of Co are left out in r²SCAN+U+rVV10, and one of them might lower the mixture."], "on_the_method": {"known_error": "We have no test on magnets or on bands as narrow as its electrons' and holes', whose masses depend strongly on the functional and the U, and whose real carriers often hop as small polarons."}}, "run_times": {"this_property": ["r²SCAN+U+rVV10 single point with band energies, 7 runs (80 atoms, 48 k-points, spin-polarised): from 71 s (bands at 26 k-points) to 4.9 min (bands at 160 k-points) on 16 vCPUs (AMD EPYC), summing to 26 min.", "BoltzTraP2, band interpolation and Boltzmann transport (80 atoms, 32 bands, 231 irreducible k-points): 6 s on 4 vCPUs (Intel Xeon).", "Together these used 6.8 vCPU-hours."]}}